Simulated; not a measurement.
{"formula": "AgAlSeS", "space_group": "I2_12_12_1", "property": "Bader charges", "method": {"name": "r²SCAN, with Bader's analysis of the density", "program": "our DFT code", "known_error": "In our tests on over 100 crystals, our DFT code's and VASP's mean charges of an element differed by 0.01 e in the median, and by about 0.3 e at most, in perchlorates, where our DFT code's match a calculation with all the electrons."}, "notes": ["A Bader charge is not an oxidation state: in a salt it's usually smaller, and in an alloy it also counts how the atoms share the space.", "Our own script averages the atoms' charges, and gives any maximum of the density on a bond between two like atoms of a non-metal or metalloid to those atoms.", "The remaining notes are on the crystal's structure and ground state.", "r²SCAN puts Cu's and Ag's filled d levels too high, so such a compound's gap is typically 0.6 to 1.1 eV too narrow, and can close."], "values": {"mean_charges_e": {"Ag": 0.4, "Al": 2.29, "Se": -1.3, "S": -1.4}, "mean_basin_volumes_Å3": {"Ag": 22.2, "Al": 5.7, "Se": 33.8, "S": 29.5}}, "structure": {"cell": {"a": 5.763, "b": 5.96, "c": 10.63}, "sites": [["Ag", "4c", 0, 0.25, 0.1068], ["Al", "4c", 0, 0.25, 0.6213], ["Se", "4a", 0.2801, 0, 0.25], ["S", "4b", 0.25, 0.5515, 0]], "relaxed_in": "r²SCAN", "starting_structure": "a calculated one from the Open Quantum Materials Database"}, "ground_state": {"method": "r²SCAN", "program": "our DFT code", "energy_above_hull_meV_per_atom": 4, "magnetic_order": "none"}, "run_times": {"this_property": ["Our DFT code, r²SCAN single point with Bader charges (8 atoms, 240 k-points): 21 s on 4 vCPUs (AMD EPYC)."]}}